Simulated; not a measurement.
{"series": "Hf0.5Zr0.5O2 with 1 uncompensated anion vacancy, in a cell of 32 formula units, as a (111) film", "what_changes": "the strain", "about": "These values are gathered from the members' own records, and the series may have further members that aren't given here. A pair of members is compared in the methods that have both. The methods disagree on it if two put it in opposite orders, each by more than any stated margin, and it's otherwise too close to tell if one is within that margin. Signs are counted likewise. A percentage is null where the mean size is within the margin. Agreement between methods doesn't show that they're right.", "quantities": [{"quantity": "the monoclinic (P2₁/c) phase's energy over that of the polar phase in the film's named orientation, in meV per formula unit"}, {"quantity": "the tetragonal (P4₂/nmc) phase's energy over that of the polar phase in the film's named orientation, in meV per formula unit"}, {"quantity": "the best-oriented polar phase's energy over that of the polar phase in the film's named orientation, in meV per formula unit"}, {"quantity": "the polar phase's gap, in eV", "methods_and_checks": ["DFT, from structures that the learned potential PET-MAD proposed. Each semilocal functional has its own relaxations, and any other method is a single point on those of r²SCAN+rVV10. A film is a bulk cell, strained from its own composition's stress-free polar phase. The gap counts a defect's level. The nearest checks against measurements follow. The HSE06 gap, against a film of Hf0.5Zr0.5O2: 6% too high on 1 value (mark 10%). This met our marks."], "agreement": {"margin": 0.03, "all methods": {"on_each_pair's_order": {"agree": 2, "disagree": 0, "too_close_to_tell": 1}}}}, {"quantity": "the barrier to uniform reversal by the tetragonal structure, in meV per formula unit"}, {"quantity": "the barrier to uniform reversal across the cation planes, in meV per formula unit"}, {"quantity": "the barrier on the lowest free path found, in meV per formula unit"}, {"quantity": "the polarisation that reverses by the tetragonal structure, in μC/cm²", "methods_and_checks": ["DFT, from structures that the learned potential PET-MAD proposed. Each semilocal functional has its own relaxations, and any other method is a single point on those of r²SCAN+rVV10. A film is a bulk cell, strained from its own composition's stress-free polar phase. The nearest checks against measurements follow, for r²SCAN+rVV10. The polarisation by the tetragonal route, against spontaneous ones inferred from Y-doped HfO2 films: 12% off on 3 values (mark 20%). This met our marks. That polarisation, against √3 times the remanent one of (111) HfO2 films with Ce, Y or Zr: 2.1 times as large on 5 values (mark 20%); the changes are 46% off; 2 of 2 go the right way. This missed our marks. A remanent value counts only the part of a film that is polar and switches."], "agreement": {"margin": 0.3, "all methods": {"on_each_pair's_order": {"agree": 3, "disagree": 0}}}}, {"quantity": "the polarisation that reverses across the cation planes, in μC/cm²", "methods_and_checks": ["DFT, from structures that the learned potential PET-MAD proposed. Each semilocal functional has its own relaxations, and any other method is a single point on those of r²SCAN+rVV10. A film is a bulk cell, strained from its own composition's stress-free polar phase. The nearest checks against measurements follow, for r²SCAN+rVV10. The polarisation by the tetragonal route, against spontaneous ones inferred from Y-doped HfO2 films: 12% off on 3 values (mark 20%). This met our marks. That polarisation, against √3 times the remanent one of (111) HfO2 films with Ce, Y or Zr: 2.1 times as large on 5 values (mark 20%); the changes are 46% off; 2 of 2 go the right way. This missed our marks. A remanent value counts only the part of a film that is polar and switches."], "agreement": {"margin": 0.3, "all methods": {"on_each_pair's_order": {"agree": 3, "disagree": 0}}}}]}